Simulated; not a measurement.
{"formula": "C4H10CdCl4F6N2", "space_group": "C2/c", "property": "orbital make-up of the electronic states", "method": {"name": "r²SCAN+rVV10, with Löwdin's projections of the states", "program": "our DFT code", "known_error": "In our tests on 61 crystals, our DFT code and VASP agreed within 0.05 eV on a centre and 1 point on a share nine times in ten, but another choice of orbitals often changes a share by 10 to 60% of itself, and typically moves a centre by 0.1 eV, or by 0.3 for an early metal's d and 0.7 for a metal's p."}, "notes": ["Our DFT code projects the states on free atoms' orbitals, made orthogonal by Löwdin's method, and our own script averages over energy, so counts and shares are approximate.", "A shell's centre is the mean energy of the middle 80% of its filled states, over all its element's atoms, and its marks are the means around their 10% and 90% points. Its count includes its share of the bonds, so a formally empty shell has one too.", "What a shell has below the lowest energy that is counted, as in the 2s bands of N, O and F, is left out, so its count can be short.", "In our tests against measurement (in arXiv:1505.05245 and arXiv:2007.11150), r²SCAN put the d states of Zn and Cd 1.6 to 3.2 eV too high.", "Energies are from the valence-band top, and states are counted down to −12 eV, or −17 for Cd 4d. A shell may have gaps between its marks, so its centre is a mean and needn't be a level. Weight in a distant band can pull a mark far out, and the centre too.", "The shares of the highest filled and the lowest empty state are means over any states that are degenerate with them. Those within 0.3 eV can differ, since a flatter band nearby can outweigh that state.", "The remaining notes are on the crystal's structure and ground state.", "The gap in r²SCAN+rVV10 is typically 20 to 30% too narrow, by our tests."], "caution": "Some of these results are doubtful; see the notes after them.", "values": {"filled_shells": {"N 2p": {"electrons_per_atom": 3.9, "centre_eV": -7.39, "lower_mark_eV": -9.0, "upper_mark_eV": -4.3}, "H 1s": {"electrons_per_atom": 0.5, "centre_eV": -6.29, "lower_mark_eV": -9.3, "upper_mark_eV": -3.5}, "Cd 4d": {"electrons_per_atom": 10.0, "centre_eV": -6.32, "lower_mark_eV": -6.6, "upper_mark_eV": -5.8}, "C 2p": {"electrons_per_atom": 2.1, "centre_eV": -6.4, "lower_mark_eV": -9.1, "upper_mark_eV": -3.3}, "Cl 3p": {"electrons_per_atom": 5.7, "centre_eV": -1.03, "lower_mark_eV": -2.7, "upper_mark_eV": -0.3}, "F 2p": {"electrons_per_atom": 5.3, "centre_eV": -5.5, "lower_mark_eV": -9.4, "upper_mark_eV": -3.5}}, "shares_within_0.3_eV_of_the_valence_band_top_percent": {"Cl 3p": 91, "Cd 4d": 7, "the rest": 1}, "shares_within_0.3_eV_of_the_conduction_band_bottom_percent": {"Cl 3p": 19, "H 1s": 2, "C 2p": 1, "the rest": 77}, "shares_of_the_highest_filled_state_percent": {"Cl 3p": 91, "Cd 4d": 8, "the rest": 1}, "shares_of_the_lowest_empty_state_percent": {"Cl 3p": 18, "H 1s": 2, "C 2p": 1, "the rest": 78}}, "structure": {"cell": {"a": 24.535, "b": 7.187, "c": 7.309, "beta": 87.7}, "sites": [["N", "8f", 0.1491, 0.2249, 0.4721], ["H", "8f", 0.094, 0.2208, 0.7002], ["H", "8f", 0.103, 0.4422, 0.5934], ["H", "8f", 0.1506, 0.2569, 0.3338], ["H", "8f", 0.1519, 0.0807, 0.482], ["H", "8f", 0.1831, 0.2826, 0.5305], ["Cd", "4c", 0.25, 0.25, 0], ["C", "8f", 0.05, 0.2609, 0.4556], ["C", "8f", 0.0991, 0.2933, 0.5697], ["Cl", "8f", 0.1459, 0.2088, 0.0286], ["Cl", "8f", 0.2374, 0.442, 0.6951], ["F", "8f", 0.004, 0.2997, 0.5518], ["F", "8f", 0.0471, 0.0843, 0.3962], ["F", "8f", 0.0521, 0.3708, 0.3061]], "relaxed_in": "r²SCAN+rVV10", "starting_structure": "a measured one from the Crystallography Open Database"}, "ground_state": {"method": "r²SCAN+rVV10", "program": "our DFT code", "energy_above_hull_meV_per_atom": 91, "magnetic_order": "none"}, "notes_on_the_results": {"notes": ["The rest of the states lies in shells that aren't named, such as most elements' outer s, or in no orbital, as between the atoms. At the conduction-band bottom it is so large that the named shells are a poor description. Most metals' empty p shells aren't projected on, so their neighbours' counts and shares take in part of that weight.", "The remaining notes are on the crystal's structure and ground state.", "Its volume ends 7% smaller than in the measured structure from which it began. The calculation leaves out thermal and zero-point expansion."]}, "run_times": {"this_property": ["Our DFT code, r²SCAN+rVV10 single point with density of states (54 atoms, 4×4×4 k-mesh, 8×8×8 k-mesh for the density of states): 2.1 min on 16 vCPUs (AMD EPYC)."]}}